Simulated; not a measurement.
{"formula": "MgFe2", "space_group": "P6_3/mmc", "property": "orbital make-up of the electronic states", "method": {"name": "r²SCAN, with Löwdin's projections of the states", "program": "our DFT code", "known_error": "In our tests on 61 crystals, our DFT code and VASP agreed within 0.05 eV on a centre and 1 point on a share nine times in ten, but another choice of orbitals often changes a share by 10 to 60% of itself, and typically moves a centre by 0.1 eV, or by 0.3 for an early metal's d and 0.7 for a metal's p."}, "notes": ["Our DFT code projects the states on free atoms' orbitals, made orthogonal by Löwdin's method, and our own script averages over energy, so counts and shares are approximate.", "A shell's centre is the mean energy of the middle 80% of its filled states, over all its element's atoms, and its marks are the means around their 10% and 90% points. Its count includes its share of the bonds, so a formally empty shell has one too.", "Energies are from the Fermi level, and states are counted down to −12 eV. A shell may have gaps between its marks, so its centre is a mean and needn't be a level. Weight in a distant band can pull a mark far out, and the centre too.", "Densities of states are of both spins, and are converged to about 5%, except beside narrow peaks and in dips. Those at the Fermi level are averaged over about 0.1 eV, so beside a steep edge they take in its tail.", "The rest of the states lies in shells that aren't named, such as most elements' outer s, or in no orbital, as between the atoms. Most metals' empty p shells aren't projected on, so their neighbours' counts and shares take in part of that weight.", "The remaining notes are on the crystal's structure and ground state.", "r²SCAN puts the magnetic metals Cr, Fe and Co too low in energy beside many of their compounds, so one that has been made can seem unstable, most of all where that element is among its competing phases.", "r²SCAN can give a metal moments that are too large, or that the real one lacks, and can choose the wrong order."], "caution": "The crystal's structure or ground state is in some doubt; see the notes after the results.", "values": {"filled_shells": {"Fe 3d": {"electrons_per_atom": 6.8, "centre_eV": -2.36, "lower_mark_eV": -4.1, "upper_mark_eV": -0.7}}, "states_at_the_fermi_level_per_eV_per_atom": 0.42, "mean_states_per_eV_per_atom_in_ranges_from_the_fermi_level": {"−1.5 to 0 eV": 1.1, "−0.3 to 0 eV": 0.74, "0 to 0.3 eV": 0.63, "0 to 1.5 eV": 0.63}, "shares_at_the_fermi_level_percent": {"Fe 3d": 63, "the rest": 37}, "states_at_the_fermi_level_per_eV_per_atom_of_its_element": {"Fe 3d": 0.4}}, "structure": {"cell": {"a": 4.991, "c": 8.05}, "sites": [["Mg", "4f", "1/3", "2/3", 0.0608], ["Fe", "2a", 0, 0, 0], ["Fe", "6h", 0.8348, 0.6696, 0.25]], "relaxed_in": "r²SCAN", "starting_structure": "a calculated one from the Open Quantum Materials Database"}, "ground_state": {"method": "r²SCAN", "program": "our DFT code", "energy_above_hull_meV_per_atom": 149, "magnetic_order": "ferromagnetic", "kind_of_order_is_decided_in_this_method": false}, "notes_on_the_results": {"notes": ["Within 1.5 eV of the Fermi level the density of states, per eV and atom and averaged over about 0.1 eV, is highest (1.50) at −0.95 eV. Within 1.5 eV of the Fermi level it is lowest (0.42) at the Fermi level.", "The remaining notes are on the crystal's structure and ground state.", "The magnetic order is undecided, since the lowest states are too close to rank with confidence."]}, "run_times": {"this_property": ["Our DFT code, r²SCAN single point with density of states (12 atoms, 320 k-points, 1,800-point k-mesh for the density of states, spin-polarised): 36 s on 16 vCPUs (AMD EPYC)."]}}